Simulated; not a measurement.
{"formula": "Cu3N", "space_group": "Pm-3m", "property": "elastic stiffness", "method": {"name": "r²SCAN, from the stresses under strains of about 1% with the atoms relaxed, at 0 K", "program": "dft", "known_error": "In our tests of r²SCAN on semiconductors and insulators without moments, the bulk modulus was typically 6% from the measured one (167 crystals), and the shear modulus 4%, mostly too high (57)."}, "notes": ["The constants are the independent ones, in Voigt's notation.", "The first three moduli are a polycrystal's, as Hill's means of Reuss's and Voigt's bounds, and they give the sound speeds and the Debye temperature. The hydrostatic bulk modulus is a single crystal's, in the limit of zero pressure. The minimum conductivity is Cahill's estimate of what vibrations alone would carry in the same solid fully disordered, at high temperature, and isn't the crystal's.", "An elastically stable crystal can still have unstable vibrations."], "caution": "Some of these results are doubtful; see the notes after them.", "values": {"bulk_modulus_GPa": 129, "shear_modulus_GPa": 41.3, "young_modulus_GPa": 112, "poisson_ratio": 0.36, "elastically_stable": true, "elastic_constants_GPa": {"C11": 268, "C12": 59.8, "C44": 19.6}, "density_g_per_cm3": 6.26, "hydrostatic_bulk_modulus_GPa": 129, "bulk_modulus_bounds_GPa": [129, 129], "shear_modulus_bounds_GPa": [29.1, 53.4], "universal_anisotropy_index": 4.2, "bulk_over_shear_modulus": 3.13, "young_moduli_along_x_y_z_GPa": [246, 246, 246], "linear_compressibilities_along_x_y_z_per_TPa": [2.58, 2.58, 2.58], "longitudinal_sound_speed_km_per_s": 5.43, "transverse_sound_speed_km_per_s": 2.57, "mean_sound_speed_km_per_s": 2.89, "debye_temperature_K": 361, "minimum_lattice_thermal_conductivity_W_per_m_K": 1.0}, "measured": ["Measured: bulk modulus 114 GPa (powder, synchrotron X-ray diffraction in a diamond anvil cell).", "Measured: density 5.84 g/cm³ (D0_9)."], "structure": {"cell": {"a": 3.787}, "sites": [["Cu", "3c", 0, 0.5, 0.5], ["N", "1b", 0.5, 0.5, 0.5]], "relaxed_in": "r²SCAN", "starting_structure": "a measured one from the Crystallography Open Database"}, "ground_state": {"method": "r²SCAN", "program": "dft", "energy_above_hull_meV_per_atom": 242, "magnetic_order": "none"}, "notes_on_the_results": {"notes": ["The crystal is so anisotropic that its polycrystal's shear modulus, and what follows from that, is only a rough guide.", "The remaining notes are on the crystal's structure and ground state.", "Learned potentials relaxed some other structures of this formula and put them higher, and DFT didn't calculate them, so one may still be lower.", "In r²SCAN, a gap as narrow as this crystal's is often half the real one, or less."]}, "run_times": {"this_property": ["r²SCAN relaxation in a fixed cell for the elastic constants, 2 runs (4 atoms, 20×20×20 k-mesh, 1 step): 14 to 17 s each on 16 vCPUs (AMD EPYC)."]}}